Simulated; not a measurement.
{"molecule": "Mn(CO)4", "what": "How tetracarbonylmanganese ionises, takes up an electron and breaks into ions, in the gas", "formula": "C4MnO4", "ligands": {"CO": "carbonyl"}, "about": "Each species is calculated as one molecule in vacuum, in its lowest form found. Molecules are chosen to fill series, and some have never been made.", "series": ["The ions of M(CO)4, in the gas", "The ions of Mn(CO)ₙ, in the gas", "Ions by the loss of CO from M(CO)4, in the gas", "Ions by the loss of CO from Mn(CO)ₙ, in the gas"], "method": {"program": "PySCF 2.15.1, with density fitting. Our own code converges most of its orbitals, by direct minimisation, moves the atoms, and does some of its sums in a faster order.", "structures": "Relaxed in ωB97X-D3(BJ) and def2-TZVP (def2-SVP on C and H past 12 atoms), with core potentials beyond Kr, and with diffuse s and p functions for an anion. Differences of its forces gave the harmonic vibrations. Hirshfeld's charges and spins rest on spherical, spin-restricted Hartree–Fock atoms in their ground configurations, with fractional fillings.", "search": "A neutral's shapes, conformers and spins were searched with the learned potential OrbMol-v2, and then with DFT. Each ion was relaxed in its likely spins, first in def2-SVP, from the neutral's structure, from forms that the potential proposed and, with up to 8 atoms, from stretched and bent ones. It's the lowest form that any start reached, even if its bonds changed. Other isomers weren't searched for, and may lie lower.", "energies": "Differences of single points on those structures, with all electrons and scalar relativity (X2C), in x2c-TZVPPall with diffuse s, p and d functions (on H, x2c-TZVPall with a diffuse s). Each electronic state is the lowest found in ωB97X-D3(BJ), and the other methods start from it. Open shells are unrestricted, and so is a singlet where that was found to lower it. The main method is ωB97M-V, whose VV10 term is added after convergence, and B2GP-PLYP is a double hybrid. Each species has the spin that is lowest in ωB97M-V, unless all three other functionals put another lower. PBE0, and r²SCAN more so, tend to spread a hole or an extra electron too widely, which makes such ions too stable. An anion counts only if it holds its electron, in ωB97M-V and at its own structure, since the energy of one that doesn't depends on the basis.", "CCSD(T)": "On BHandHLYP's determinant of the same state, in x2c-QZVPPall with diffuse s to f functions (on H, x2c-TZVPPall with diffuse s and p). The empty orbitals are cut to the natural ones with fillings over about 10⁻⁴, and MP2 adds the rest. The valence is correlated, with the outer core of groups 1 to 12 and the filled d shell of groups 13 and 14. It isn't extrapolated to a complete basis.", "shared_terms": "Every method's value includes the same spin–orbit shift, from two-component X2C with Boettger's screening, in a split-valence basis, with 30% exact and 70% non-collinear Slater exchange, whose spin part is scaled where a transition metal's spin would otherwise change. In tests that scaling itself lowered a state by up to 0.14 eV (2% of an ionisation energy), and which states had it isn't recorded. The shift can also miss much of a degenerate level's lowering, which matters most in small radicals of heavy metals. Adiabatic values and thresholds are for 0 K, with the same unscaled zero-point energies. Vertical ones have none. An affinity is positive where the anion lies below the neutral.", "neutrals_whose_search_was_refined_in_PBE0-D3(BJ)_in_dft": ["Mn(CO)4", "Mn(CO)3", "CO"]}, "checks_against_measurements": ["On 24 measured vertical ionisation energies of transition metals' compounds (d⁰ and d¹⁰ halides and oxides, metallocenes and two carbonyls), ωB97M-V is off by a mean of 0.22 eV (2.3%), which passes the limit of 5% that was set beforehand, as do its trends. It had no case like this one, so this counts as unchecked.", "On 23 measured adiabatic ionisation energies of transition metals' compounds (small oxides, carbonyls, Cp compounds and three monofluorides), ωB97M-V is off by a mean of 0.22 eV (2.9%), which passes the limit of 5% that was set beforehand, as do its trends. Its mean signed error is -1.8%, and its largest is 0.68 eV. Its differences between related molecules are 16% off, and 37 of the 38 that are clearly not zero have the right sign. The other methods' mean errors are PBE0-D3(BJ) 2.4% on 23, r²SCAN-D4 2.7% on 23, B2GP-PLYP-D3(BJ) 7.1% on 23, CCSD(T) 1.7% on 14.", "On 36 measured adiabatic electron affinities of transition metals' compounds (mostly oxides and carbonyls, with only two halides), ωB97M-V is off by a mean of 0.20 eV (9.8%), which passes the limit of 12% that was set beforehand, as do its trends. It had no case like this one, so this counts as unchecked.", "On 14 measured vertical detachment energies (two thirds of them of metal halides' closed-shell anions), ωB97M-V is off by a mean of 0.13 eV (2.7%), but that is too few to judge. It gave no value for 1 more. Its mean signed error is -2.0%, and its largest is 0.22 eV. Its differences between related molecules are 17% off, and 5 of the 5 that are clearly not zero have the right sign. The other methods' mean errors are PBE0-D3(BJ) 11.1% on 14, r²SCAN-D4 15.0% on 14, B2GP-PLYP-D3(BJ) 5.4% on 14, CCSD(T) 1.2% on 14.", "On 16 measured thresholds of dissociative ionisation (of halomethanes, three hydrides and three carbonyls), ωB97M-V is off by a mean of 0.25 eV (2.1%), which passes the limit of 3% that was set beforehand, as do its trends. It had no case like this one, so this counts as unchecked.", "Vertical affinities and the other thresholds have no check of their own."], "check_of_the_search": "120 of these molecules, of up to 25 atoms, were drawn at random and calculated again from other starts, with twice the search. Of 63 main-group ones, 59 kept their ionisation energies and adiabatic affinity within 0.05 eV (about 0.5% of an ionisation energy), and in 1 a value changed by over 0.2 eV or only one search found the ion. Of 57 with a transition metal, 54 kept their ionisation energies and adiabatic affinity within 0.05 eV (about 0.5% of an ionisation energy), and in none a value changed by over 0.2 eV or only one search found the ion.", "check_in_a_second_code": "Psi4 1.11 repeated ωB97M-V's single points for 56 small molecules drawn at random, from its own first guess and with no search for the electronic state. Of 99 adiabatic ionisation energies and affinities, 88 agree within 0.02 eV (about 0.2% of an ionisation energy, or 1% of an affinity), and 9 differ by over 0.1 eV. In 8 of those Psi4's total energies are the higher, as they would be if it stopped in a higher state. The median difference is 0.3 meV. ", "doubts": ["Some of these results are doubtful; see the notes after them."], "ionisation": {"vertical_ionisation_energy": {"eV": {"ωB97M-V": 7.14, "PBE0-D3(BJ)": 7.46, "r²SCAN-D4": 7.92, "B2GP-PLYP-D3(BJ)": 7.89, "CCSD(T)": 7.51}, "agreement": "They agree on its sign, and span 0.78 eV (11% of ωB97M-V's).", "of_which_eV": {"spin–orbit": 0.0}}, "adiabatic_ionisation_energy": {"eV": {"ωB97M-V": 6.46, "PBE0-D3(BJ)": 7.07, "r²SCAN-D4": 7.91, "B2GP-PLYP-D3(BJ)": 7.74, "CCSD(T)": 7.12}, "agreement": "They agree on its sign, and span 1.45 eV (22% of ωB97M-V's).", "of_which_eV": {"zero-point": -0.1, "spin–orbit": 0.0}}, "the_ion's_relaxation_from_the_neutral's_structure_in_ωB97M-V_eV": -0.57, "the_orbital_that_is_emptied_in_ωB97M-V": {"percent_on": {"Mn 3d": 76, "C 2p": 12, "O 2p": 11}, "rms_radius_Å": 1.4, "without_that_electron_it_is_a": "triplet"}}, "attachment": {"vertical_electron_affinity": {"eV": {"ωB97M-V": 1.45, "PBE0-D3(BJ)": 1.62, "r²SCAN-D4": 1.74, "B2GP-PLYP-D3(BJ)": 1.22, "CCSD(T)": 1.56}, "agreement": "They agree on its sign, and span 0.52 eV (36% of ωB97M-V's).", "of_which_eV": {"spin–orbit": 0.0}}, "adiabatic_electron_affinity": {"eV": {"ωB97M-V": 1.96, "PBE0-D3(BJ)": 2.16, "r²SCAN-D4": 2.51, "B2GP-PLYP-D3(BJ)": 3.55, "CCSD(T)": 2.44}, "agreement": "They agree on its sign, and span 1.59 eV (81% of ωB97M-V's).", "of_which_eV": {"zero-point": 0.0, "spin–orbit": 0.0}}, "anion's_vertical_detachment_energy": {"eV": {"ωB97M-V": 2.3, "PBE0-D3(BJ)": 2.59, "r²SCAN-D4": 2.77, "B2GP-PLYP-D3(BJ)": 3.63, "CCSD(T)": 2.61}, "agreement": "They agree on its sign, and span 1.33 eV (58% of ωB97M-V's).", "of_which_eV": {"spin–orbit": -0.01}}, "the_ion's_relaxation_from_the_neutral's_structure_in_ωB97M-V_eV": -0.5, "the_extra_electron's_orbital_in_the_relaxed_anion_in_ωB97M-V": {"percent_on": {"Mn 3d": 42, "C 2p": 30, "O 2p": 14, "C 2s": 5, "beyond the free atoms' filled and partly filled shells": 5}, "rms_radius_Å": 1.8, "without_that_electron_it_is_a": "doublet"}}, "breaking": {"a_threshold_is": "The least energy that an electron has to bring, for two parts at rest in their lowest forms. An ion can appear later than that, since no barrier or rate of breaking is calculated, and attachment happens only at the molecule's resonances, which aren't calculated either. A negative threshold means that the step gives out energy. To break a bond into neutrals or an ion pair, an electron usually has to excite the molecule first, which can take several eV more than the energy given. Only the breaks that are listed were calculated, and another, such as one within a ligand or the loss of H2 or HX, may need less.", "breaks": [{"parts": [{"species": "Mn(CO)3", "name": "tricarbonylmanganese", "spins": {"Mn(CO)3": "quartet", "Mn(CO)3⁺": "quintet", "Mn(CO)3⁻": "triplet"}, "in_ωB97M-V_eV": {"adiabatic ionisation energy": 6.24, "adiabatic electron affinity": 1.1}}, {"species": "CO", "name": "carbon monoxide", "spins": {"CO": "singlet", "CO⁺": "doublet"}, "in_ωB97M-V_eV": {"adiabatic ionisation energy": 14.21}, "notes": ["No form of CO⁻ was found that holds its electron and lies less than 1 eV above CO, in ωB97X-D3(BJ) and without zero-point energy."]}], "thresholds": [{"bond dissociation energy at 0 K": "Mn(CO)4 → Mn(CO)3 + CO", "eV": {"ωB97M-V": 1.04, "PBE0-D3(BJ)": 1.28, "r²SCAN-D4": 1.67, "B2GP-PLYP-D3(BJ)": 2.17, "CCSD(T)": 1.46}, "agreement": "They agree on its sign, and span 1.13 eV (109% of ωB97M-V's).", "of_which_eV": {"zero-point": -0.13, "spin–orbit": 0.0}}, {"dissociative ionisation": "e⁻ + Mn(CO)4 → Mn(CO)3⁺ + CO + 2 e⁻", "eV": {"ωB97M-V": 7.28, "PBE0-D3(BJ)": 7.96, "r²SCAN-D4": 8.97, "B2GP-PLYP-D3(BJ)": 8.64, "CCSD(T)": 8.02}, "agreement": "They agree on its sign, and span 1.69 eV (23% of ωB97M-V's).", "of_which_eV": {"zero-point": -0.16, "spin–orbit": 0.0}, "dissociation_energy_of_Mn(CO)4⁺_into_these_in_ωB97M-V_eV": 0.81}, {"dissociative ionisation": "e⁻ + Mn(CO)4 → Mn(CO)3 + CO⁺ + 2 e⁻", "eV": {"ωB97M-V": 15.25, "PBE0-D3(BJ)": 15.26, "r²SCAN-D4": 15.5, "B2GP-PLYP-D3(BJ)": 16.2, "CCSD(T)": 15.46}, "agreement": "They agree on its sign, and span 0.95 eV (6% of ωB97M-V's).", "of_which_eV": {"zero-point": -0.13, "spin–orbit": 0.0}, "dissociation_energy_of_Mn(CO)4⁺_into_these_in_ωB97M-V_eV": 8.79}, {"dissociative attachment": "e⁻ + Mn(CO)4 → Mn(CO)3⁻ + CO", "eV": {"ωB97M-V": -0.06, "PBE0-D3(BJ)": -0.07, "r²SCAN-D4": 0.0, "B2GP-PLYP-D3(BJ)": 1.54, "CCSD(T)": 0.14}, "agreement": "They disagree on its sign, and span 1.61 eV (2683% of ωB97M-V's).", "of_which_eV": {"zero-point": -0.13, "spin–orbit": 0.0}, "dissociation_energy_of_Mn(CO)4⁻_into_these_in_ωB97M-V_eV": 1.89}, {"ion pair": "e⁻ + Mn(CO)4 → Mn(CO)3⁻ + CO⁺ + e⁻", "eV": {"ωB97M-V": 14.15, "PBE0-D3(BJ)": 13.91, "r²SCAN-D4": 13.83, "B2GP-PLYP-D3(BJ)": 15.56, "CCSD(T)": 14.14}, "agreement": "They agree on its sign, and span 1.73 eV (12% of ωB97M-V's).", "of_which_eV": {"zero-point": -0.13, "spin–orbit": 0.0}}]}], "notes": ["In ωB97M-V the lowest dissociative ionisation here is e⁻ + Mn(CO)4 → Mn(CO)3⁺ + CO + 2 e⁻, at 7.28 eV. It's the lowest in the other methods too."]}, "structures": [{"species": "Mn(CO)4", "spin": "doublet", "⟨S²⟩_in_ωB97M-V": 0.78, "spins_relaxed": ["doublet", "quartet"], "electronic_energies_of_other_low_spins_over_this_one_eV": {"quartet": {"ωB97M-V": 0.08, "PBE0-D3(BJ)": 0.27, "r²SCAN-D4": 0.32, "B2GP-PLYP-D3(BJ)": 0.47}}, "in_ωB97X-D3(BJ)": {"parts": [{"part": "Mn", "count": 1, "Hirshfeld_charge_e": 0.02, "Hirshfeld_spin": 1.13}, {"part": "CO", "count": 4, "distances_Å": {"Mn–C": 1.865}, "Hirshfeld_charge_e": -0.01, "Hirshfeld_spin": -0.03}], "angles_degrees": {"C–Mn–C": [90, 178]}, "zero_point_energy_eV": 0.895, "atoms_Å": "Mn 0.000 0.000 0.000; C 0.800 -1.276 -1.100; O 1.296 -2.057 -1.765; C -0.753 1.271 1.139; O -1.205 2.045 1.841; C 0.810 1.361 -0.986; O 1.296 2.193 -1.593; C -0.855 -1.357 0.951; O -1.385 -2.186 1.526"}}, {"species": "Mn(CO)4⁺", "spin": "quintet", "⟨S²⟩_in_ωB97M-V": 6.06, "spins_relaxed": ["singlet", "triplet", "quintet"], "electronic_energies_of_other_low_spins_over_this_one_eV": {"triplet": {"ωB97M-V": 0.19, "PBE0-D3(BJ)": 0.08, "r²SCAN-D4": -0.14, "B2GP-PLYP-D3(BJ)": -0.06}, "singlet": {"ωB97M-V": 0.43, "PBE0-D3(BJ)": 0.36, "r²SCAN-D4": -0.07, "B2GP-PLYP-D3(BJ)": 0.12, "note": "This is a mixture of spins (⟨S²⟩ is 0.64 in ωB97M-V), so the pure singlet's gap may differ much."}}, "starts_relaxed": {"by the learned potential": 34, "by DFT": 5}, "in_ωB97X-D3(BJ)": {"parts": [{"part": "Mn", "count": 1, "Hirshfeld_charge_e": 0.25, "Hirshfeld_spin": 3.68}, {"part": "CO", "count": 4, "distances_Å": {"Mn–C": 2.1}, "Hirshfeld_charge_e": 0.19, "Hirshfeld_spin": 0.08}], "angles_degrees": {"C–Mn–C": [101, 102, 127]}, "zero_point_energy_eV": 0.791, "atoms_Å": "Mn 0.000 0.000 0.000; C -1.038 -1.738 0.560; O -1.670 -2.618 0.842; C -0.491 0.139 -2.038; O -0.707 0.133 -3.136; C 2.083 0.267 -0.047; O 3.178 0.496 -0.100; C -0.558 1.326 1.530; O -0.810 1.975 2.407"}}, {"species": "Mn(CO)4⁻", "spin": "triplet", "⟨S²⟩_in_ωB97M-V": 2.02, "spins_relaxed": ["singlet", "triplet"], "electronic_energies_of_other_low_spins_over_this_one_eV": {"singlet": {"ωB97M-V": 0.18, "PBE0-D3(BJ)": 0.19, "r²SCAN-D4": 0.19, "B2GP-PLYP-D3(BJ)": 0.6, "note": "This is a mixture of spins (⟨S²⟩ is 0.99 in ωB97M-V), so the pure singlet's gap may differ much. It's probably about twice as large."}}, "starts_relaxed": {"by the learned potential": 30, "by DFT": 6}, "in_ωB97X-D3(BJ)": {"parts": [{"part": "Mn", "count": 1, "Hirshfeld_charge_e": -0.14, "Hirshfeld_spin": 1.24}, {"part": "CO", "count": 2, "distances_Å": {"Mn–C": 1.832}, "Hirshfeld_charge_e": -0.21, "Hirshfeld_spin": 0.33}, {"part": "CO", "count": 2, "distances_Å": {"Mn–C": 1.782}, "Hirshfeld_charge_e": -0.22, "Hirshfeld_spin": 0.06}], "angles_degrees": {"C–Mn–C": [96, 98, 155]}, "zero_point_energy_eV": 0.89, "atoms_Å": "Mn 0.000 0.000 0.000; C -0.818 1.392 -0.865; O -1.291 2.257 -1.475; C 0.305 -1.120 1.417; O 0.553 -1.866 2.270; C 1.692 0.424 -0.365; O 2.795 0.674 -0.631; C -0.168 -1.233 -1.276; O -0.241 -2.030 -2.118"}}], "notes_on_the_results": {"doubts": ["ωB97M-V is 0.74 eV from CCSD(T) for e⁻ + Mn(CO)4 → Mn(CO)3⁺ + CO + 2 e⁻ (and over 0.35 eV for the vertical ionisation energy, the adiabatic electron affinity, the adiabatic ionisation energy and 1 more threshold), so the main value is unsure.", "CCSD(T) is unsure, since its triples move it by 1.48 eV for e⁻ + Mn(CO)4 → Mn(CO)3⁺ + CO + 2 e⁻ (and over 0.6 eV for the vertical ionisation energy, the adiabatic ionisation energy and 2 more thresholds).", "The double hybrid lies 1.54 eV outside the other functionals' range for e⁻ + Mn(CO)4 → Mn(CO)3⁻ + CO (and over 0.6 eV for the anion's vertical detachment energy, the adiabatic electron affinity and 2 more thresholds). Either side may be wrong, as where one determinant describes a species badly.", "The quartet of Mn(CO)4 lies too close to its doublet to be sure of its spin.", "In the reference determinant of B2GP-PLYP-D3(BJ), Mn(CO)4 is a mixture of spins (⟨S²⟩ is 1.08, against 0.75 for a pure doublet), which makes B2GP-PLYP-D3(BJ) less sure.", "The methods disagree on the spin of Mn(CO)4⁺: the triplet is lower in r²SCAN-D4 and B2GP-PLYP-D3(BJ), by up to 0.14 eV. The relaxed Mn(CO)4⁺ is taken as the quintet in every method.", "The methods disagree on the spin of Mn(CO)4⁺: the singlet is lower in r²SCAN-D4, by up to 0.07 eV. The relaxed Mn(CO)4⁺ is taken as the quintet in every method.", "In the reference determinant of CCSD(T), Mn(CO)3 is a mixture of spins (⟨S²⟩ is 4.18, against 3.75 for a pure quartet), which makes CCSD(T) and B2GP-PLYP-D3(BJ) less sure.", "The quintet of Mn(CO)3⁻ lies too close to its triplet to be sure of its spin.", "The methods disagree on the spin of Mn(CO)3⁻: the singlet is lower in B2GP-PLYP-D3(BJ), by up to 0.24 eV. The relaxed Mn(CO)3⁻ is taken as the triplet in every method.", "In ωB97M-V, Mn(CO)3⁻ is a mixture of spins (⟨S²⟩ is 2.85, against 2.00 for a pure triplet), and no energy is corrected for that.", "In the reference determinant of B2GP-PLYP-D3(BJ), Mn(CO)4⁻ at the neutral's structure is a mixture of spins (⟨S²⟩ is 2.52, against 2.00 for a pure triplet), which makes B2GP-PLYP-D3(BJ) less sure.", "In the reference determinant of CCSD(T), Mn(CO)4 at the anion's structure is a mixture of spins (⟨S²⟩ is 0.94, against 0.75 for a pure doublet), which makes CCSD(T) and B2GP-PLYP-D3(BJ) less sure."]}, "run_times": ["ωB97X-D3(BJ) relaxations of a neutral species, with its vibrations, and its single points in four functionals and with spin–orbit coupling, and its ions at that structure, its Hartree–Fock orbitals and its dipole in small fields, in PySCF, 2 runs (7 to 9 atoms): 1,065 to 2,385 s each on 8 vCPUs (AMD EPYC).", "CCSD(T) in a quadruple-zeta basis, in PySCF, 6 runs (9 atoms): 6,413 to 16,882 s each on 32 vCPUs (AMD EPYC, Intel Xeon).", "search over the ions' shapes, conformers and spins, with the learned potential OrbMol-v2, 2 runs (7 to 9 atoms): 34 to 45 s each on 4 vCPUs (AMD EPYC).", "ωB97X-D3(BJ) relaxations of a cation, with its vibrations, and its single points in four functionals and with spin–orbit coupling, in PySCF, 2 runs (7 to 9 atoms): 1,126 to 2,219 s each on 8 vCPUs (AMD EPYC).", "ωB97X-D3(BJ) relaxations of an anion, with its vibrations, and its single points in four functionals and with spin–orbit coupling, in PySCF, 2 runs (7 to 9 atoms): 2,349 to 2,602 s each on 8 vCPUs (AMD EPYC).", "CCSD(T) in a quadruple-zeta basis, in PySCF, 6 runs (7 atoms): 1,439 to 3,728 s each on 16 vCPUs (AMD EPYC, Intel Xeon).", "ωB97X-D3(BJ) relaxations of a neutral species, with its vibrations, and its single points in four functionals and with spin–orbit coupling, and its ions at that structure, its Hartree–Fock orbitals and its dipole in small fields, in PySCF (2 atoms): 21 s on 4 vCPUs (AMD EPYC).", "CCSD(T) in a quadruple-zeta basis, in PySCF, 2 runs (2 atoms): 7 to 11 s each on 4 vCPUs (AMD EPYC).", "ωB97X-D3(BJ) relaxations of a cation, with its vibrations, and its single points in four functionals and with spin–orbit coupling, in PySCF (2 atoms): 26 s on 4 vCPUs (AMD EPYC).", "ωB97X-D3(BJ) relaxations of an anion, in PySCF (2 atoms): 14 s on 4 vCPUs (AMD EPYC)."]}